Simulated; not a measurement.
{"formula": "In2SbAs", "space_group": "P-4m2", "property": "dilute substitutional solute", "of": {"solute": "Cu"}, "method": {"name": "r²SCAN+rVV10 supercell, relaxed in a fixed cell and corrected for its strain", "program": "dft", "known_error": "In pure non-magnetic metals, plain r²SCAN missed 22 measured heats of solution by 0.13 eV on average and up to 0.5, 32 changes of volume by 0.6 Å³ and up to 3.8, with transition metals' the worst, and 18 bindings with a vacancy by 0.07 eV and up to 0.2, and all three heats at saturation were 0.3 to 0.7 eV too high; no compound was checked."}, "notes": ["One atom of Cu took the place of one of In or Sb or As in a supercell of 48 atoms that repeats every 11.8 Å, and the atoms were relaxed in the fixed cell. Each of three unlike sites was calculated.", "No site between the atoms was calculated. Each relaxation kept its starting symmetry, so a lower form with less would have been missed. Zero-point motion and the entropy of vibrations are left out.", "The values leave out spin–orbit coupling."], "caution": "Some of these results are doubtful; see the notes after them.", "values": {"replaces": "In", "heat_of_solution_from_its_element_eV": 1.21, "chemical_potential_of_the_replaced_atom_for_that_heat_from_its_element_eV": -0.4, "heat_of_solution_at_saturation_eV": 1.21, "change_of_volume_Å3_per_solute_atom": -22.8}, "structure": {"cell": {"a": 4.456, "c": 6.309}, "sites": [["In", "2g", 0, 0.5, 0.2669], ["Sb", "1a", 0, 0, 0], ["As", "1c", 0.5, 0.5, 0.5]], "relaxed_in": "r²SCAN+rVV10", "starting_structure": "an ordered model of a disordered alloy, made by putting other elements into a structure from the Materials Project or the Crystallography Open Database and relaxing it with the learned potential PET-OMat"}, "ground_state": {"method": "r²SCAN+rVV10", "program": "dft", "energy_above_hull_meV_per_atom": 23, "magnetic_order": "none"}, "notes_on_the_results": {"notes": ["Its heat of solution on In is 1.21 eV, counted from fcc Cu (space group Fm-3m). That is for the growth of the host that favours the solute most, with a chemical potential, counted from the element at 0 K, of −0.40 eV for In, in equilibrium with elemental Sb and solid InAs from the Materials Project. It would be 1.72 eV on Sb and 2.03 eV on As, in the growth that favours each. So those differences aren't site preferences. In a growth in which the host is poorest in In, the Cu prefers the site of In to that of Sb by 0.92 eV. In a growth in which the host is poorest in Sb, the Cu prefers the site of In to that of Sb by 0.11 eV. In a growth in which the host is poorest in As, the Cu prefers the site of In to that of Sb by 0.11 eV. None of the compounds of Cu that were calculated would form first in that growth, so the heat at saturation is the same. The higher that is, the less dissolves. The host lies 23 meV per atom above its competing phases, which set the chemical potentials. Its own atoms' are on average that much higher, and one element's may be several times that, which would shift the heats.", "Relaxing moves the nearest atoms: 2 As by 0.21 Å inwards on average; 2 Sb by 0.29 Å inwards on average. By the cell's stress and the host's bulk modulus, each atom of Cu would shrink the crystal by 22.8 Å³, or 73% of a mean atom's volume. For the fixed cell's strain, 0.04 eV has been taken off its energy there. For so large a misfit, larger cells changed the heats by up to 0.2 eV in our tests. The Cu has next to no moment.", "Only the neutral solute was calculated. The host's bands only touch or overlap slightly, so the real crystal may have a gap, and a charged solute may then cost less.", "The remaining notes are on the crystal's structure and ground state.", "Another structure of this formula, one from Alexandria in space group I-42d, lies 13 meV per atom below the crystal.", "The ground state's bands, in r²SCAN+rVV10, touch or overlap only slightly, and that functional can close a real gap."]}, "run_times": {"this_property": ["Choice of a supercell: 4 s on 16 vCPUs (Intel Xeon).", "r²SCAN+rVV10 single point, 9 runs: from 15 s (4 atoms, 1,344 k-points) to 5.5 min (48 atoms, 112 k-points) on 16 vCPUs (AMD EPYC), summing to 20 min.", "r²SCAN+rVV10 relaxation in a fixed cell, 6 runs (48 atoms, 12 k-points): from 54 s (5 steps) to 95 s (8 steps) on 16 vCPUs (AMD EPYC), summing to 7.1 min.", "Together these used 7.3 vCPU-hours.", "Its runs, timed or not, include those on the perfect crystal, but not any shared ones behind its elements' energies and its competing phases."]}}